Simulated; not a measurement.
{"formula": "Cs3KTc2O8", "space_group": "C2/m", "property": "Bader charges", "method": {"name": "r²SCAN, with Bader's analysis of the density", "program": "our DFT code", "known_error": "In our tests on over 100 crystals, our DFT code's and VASP's mean charges of an element differed by 0.01 e in the median, and by about 0.3 e at most, in perchlorates, where our DFT code's match a calculation with all the electrons."}, "notes": ["Sites are numbered by element in the order of the structure's list, and are given only where an element's atoms differ by 0.05 e or more.", "A Bader charge is not an oxidation state: in a salt it's usually smaller, and in an alloy it also counts how the atoms share the space.", "Our own script averages the atoms' charges, and gives any maximum of the density on a bond between two like atoms of a non-metal or metalloid to those atoms.", "The remaining notes are on the crystal's structure and ground state.", "r²SCAN can choose the wrong magnetic order, or give one to a crystal that really has none."], "caution": "The crystal's structure or ground state is in some doubt; see the notes after the results.", "values": {"mean_charges_e": {"Cs": 0.88, "K": 0.87, "Tc": 2.34, "O": -1.02}, "charges_of_unlike_sites_e": {"O1": -1.04, "O2": -0.98, "O3": -1.04}, "mean_basin_volumes_Å3": {"Cs": 35.6, "K": 18.9, "Tc": 12.2, "O": 18.9}}, "structure": {"cell": {"a": 11.128, "b": 6.459, "c": 8.382, "beta": 90.25}, "sites": [["Cs", "2a", 0, 0, 0], ["Cs", "4i", 0.3335, 0, 0.3388], ["K", "2c", 0, 0, 0.5], ["Tc", "4i", 0.3327, 0, 0.7852], ["O", "4i", 0.1828, 0, 0.7098], ["O", "4i", 0.3227, 0, 0.9929], ["O", "8j", 0.0915, 0.2823, 0.2956]], "relaxed_in": "r²SCAN", "starting_structure": "a calculated one from the Alexandria database"}, "ground_state": {"method": "r²SCAN", "program": "our DFT code", "energy_above_hull_meV_per_atom": 0, "magnetic_order": "ferromagnetic", "kind_of_order_is_decided_in_this_method": false}, "notes_on_the_results": {"notes": ["The remaining notes are on the crystal's structure and ground state.", "The crystal's relaxation began in space group P-3m1 with 14 atoms in the primitive cell, and didn't keep that symmetry.", "The magnetic order is undecided, since the lowest states are too close to rank with confidence.", "Without a U, the gap in r²SCAN of a compound with moments on an open d shell can be several times too narrow."]}, "run_times": {"this_property": ["Our DFT code, r²SCAN single point with Bader charges (14 atoms, 144 k-points, spin-polarised): 38 s on 16 vCPUs (Intel Xeon)."]}}